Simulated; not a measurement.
{"formula": "Pd5Cu2Zn2", "space_group": "Cm", "property": "orbital make-up of the electronic states", "method": {"name": "r²SCAN, with Löwdin's projections of the states", "program": "our DFT code", "known_error": "In our tests on 61 crystals, our DFT code and VASP agreed within 0.05 eV on a centre and 1 point on a share nine times in ten, but another choice of orbitals often changes a share by 10 to 60% of itself, and typically moves a centre by 0.1 eV, or by 0.3 for an early metal's d and 0.7 for a metal's p."}, "notes": ["Our DFT code projects the states on free atoms' orbitals, made orthogonal by Löwdin's method, and our own script averages over energy, so counts and shares are approximate.", "A shell's centre is the mean energy of the middle 80% of its filled states, over all its element's atoms, and its marks are the means around their 10% and 90% points. Its count includes its share of the bonds, so a formally empty shell has one too.", "In our tests against measurement (in arXiv:1505.05245 and arXiv:2007.11150), r²SCAN put the d states of Zn and Cd 1.6 to 3.2 eV too high.", "Energies are from the Fermi level, and states are counted down to −12 eV, or −17 for Zn 3d. A shell may have gaps between its marks, so its centre is a mean and needn't be a level. Weight in a distant band can pull a mark far out, and the centre too.", "Densities of states are of both spins, and are converged to about 5%, except beside narrow peaks and in dips. Those at the Fermi level are averaged over about 0.1 eV, so beside a steep edge they take in its tail."], "caution": "Some of these results are doubtful; see the notes after them.", "structure": {"cell": {"a": 8.413, "b": 3.869, "c": 8.047, "beta": 107.67}, "sites": [["Pd", "2a", 0, 0, 0], ["Pd", "2a", 0.0123, 0, 0.3484], ["Pd", "2a", 0.3105, 0, 0.7849], ["Pd", "2a", 0.3479, 0, 0.4627], ["Pd", "2a", 0.6774, 0, 0.2234], ["Cu", "2a", 0.3424, 0, 0.1234], ["Cu", "2a", 0.9911, 0, 0.6756], ["Zn", "2a", 0.659, 0, 0.899], ["Zn", "2a", 0.6706, 0, 0.5553]], "relaxed_in": "r²SCAN", "starting_structure": "a calculated one from the Alexandria database"}, "values": {"filled_shells": {"Pd 4d": {"electrons_per_atom": 9.5, "centre_eV": -2.77, "lower_mark_eV": -4.8, "upper_mark_eV": -0.9}, "Cu 3d": {"electrons_per_atom": 9.8, "centre_eV": -2.4, "lower_mark_eV": -3.9, "upper_mark_eV": -1.2}, "Zn 3d": {"electrons_per_atom": 10.0, "centre_eV": -7.26, "lower_mark_eV": -7.5, "upper_mark_eV": -6.6}}, "states_at_the_fermi_level_per_eV_per_atom": 0.3, "mean_states_per_eV_per_atom_in_ranges_from_the_fermi_level": {"−1.5 to 0 eV": 1.2, "−0.3 to 0 eV": 0.39, "0 to 0.3 eV": 0.3, "0 to 1.5 eV": 0.3}, "shares_at_the_fermi_level_percent": {"Pd 4d": 51, "Cu 3d": 7, "the rest": 41}, "states_at_the_fermi_level_per_eV_per_atom_of_its_element": {"Pd 4d": 0.28, "Cu 3d": 0.1, "Zn 3d": 0.005}}, "ground_state": {"method": "r²SCAN", "program": "our DFT code", "energy_above_hull_meV_per_atom": 90, "magnetic_order": "none"}, "notes_on_the_results": {"notes": ["Within 1.5 eV of the Fermi level the density of states, per eV and atom and averaged over about 0.1 eV, is highest (2.03) at −1.20 eV. Within 1.5 eV of the Fermi level it is lowest (0.25) at +1.40 eV.", "The rest of the states lies in shells that aren't named, such as most elements' outer s, or in no orbital, as between the atoms. At the Fermi level it is so large that the named shells are a poor description. Most metals' empty p shells aren't projected on, so their neighbours' counts and shares take in part of that weight."]}, "run_times": {"this_property": ["Our DFT code, r²SCAN single point with density of states (9 atoms, 500 k-points, 3,249-point k-mesh for the density of states): 94 s on 16 vCPUs (AMD EPYC)."]}}